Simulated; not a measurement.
{"formula": "Ca9In3O2", "space_group": "C2/m", "property": "magnetic ground state among collinear orders", "method": {"name": "r²SCAN", "program": "dft", "known_error": "On metals with no moment on V to Ni or in an f shell in our tests, it told rightly whether a magnet has a net moment or is an antiferromagnet in 4 of 7, gave moments to 7 of 18 that have no magnetic order, and made weak magnets' moments several times too large. Its competing phases and elements may have used any of our builds. Put on one zero, their energies agreed within 0.13 meV per atom in nine of ten, but about one magnetic run in fifty ended in another state."}, "notes": ["The moments are spins alone, and a site's is that within a sphere whose radius is about 0.4 of its atom's shortest bond.", "A label such as Ca4 counts that element's sites, in the structure's order.", "r²SCAN can give a metal moments that are too large, or that the real one lacks, and can choose the wrong order."], "caution": "Some of these results are doubtful; see the notes after them.", "values": {"magnetic_order": "ferrimagnetic", "kind_of_order_is_decided_in_this_method": false, "net_moment_μB_per_formula_unit": 0.49, "magnetisation_T": 0.016, "site_moments_μB": {"Ca4": [0.02, -0.02], "In1": [0.09, -0.09], "In2": [0.11, -0.11]}, "spin_polarisation_at_fermi_level_percent": -2, "list_of_orders": [{"order": "parallel spins", "energy_meV_per_magnetic_atom": 0}, {"order": "the ground state's order (spins opposed in 1/6 of the In–In pairs at 4.90 Å)", "energy_meV_per_magnetic_atom": 21}, {"order": "spins opposed in all of the In–In pairs at 4.90 Å", "energy_meV_per_magnetic_atom": 39}, {"order": "spins opposed in 1/3 of the In–In pairs at 4.90 Å", "energy_meV_per_magnetic_atom": 47}]}, "structure": {"cell": {"a": 11.847, "b": 7.118, "c": 8.568, "beta": 93.55}, "sites": [["Ca", "2a", 0, 0, 0], ["Ca", "4e", 0.25, 0.25, 0], ["Ca", "4i", 0.3341, 0, 0.3219], ["Ca", "8j", 0.0915, 0.2379, 0.3236], ["In", "2b", 0, 0.5, 0], ["In", "4i", 0.1645, 0, 0.663], ["O", "4i", 0.1688, 0, 0.1646]], "relaxed_in": "r²SCAN", "starting_structure": "a calculated one from the Alexandria database"}, "ground_state": {"method": "r²SCAN", "program": "dft", "energy_above_hull_meV_per_atom": 22}, "notes_on_the_results": {"notes": ["A rougher run with slight opposed spins ended close enough in energy to parallel spins that those may not be the lowest, so the kind of order isn't decided.", "By their coarse meshes of k-points, the list's energies can be several meV off.", "The polarisation is averaged over about 0.1 eV, and is negative since it favours the minority spin.", "The crystal's relaxation began in space group P-3m1 with 14 atoms in the primitive cell, and didn't keep that symmetry.", "Spins are opposed in half of the In2–In2 pairs at 4.65 Å and in half of the In1–In2 pairs at 4.77 Å.", "This is the lowest state found from ten collinear starts. The list's distances and energies, per In, are from rougher runs with fewer k-points, on the structure relaxed from parallel spins. With the two compared states relaxed and with the full k-points, the best other state of short period whose large spins aren't parallel (spins opposed in all of the pairs at 4.90 Å) lies 41 meV per In higher. An order that turns over less often, as with two layers up and two down, or unevenly, as with one spin in four, lies closer to parallel spins, at +21 meV per In in the rougher runs, but isn't counted as the best other state. The list leaves out the state without moments, which lies at +52. One rougher run, whose opposed spins are slight within the atomic spheres, ended 6.2 meV per In above parallel spins, and isn't counted among the other states. So parallel spins may lead by less or not at all."]}}